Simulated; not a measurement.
{"formula": "Cu3FeSe4", "space_group": "Pmn2_1", "property": "band gap", "method": {"name": "HSE06, without phonons or spin–orbit coupling", "program": "dft", "known_error": "In our tests HSE06 left no gap in two magnets that are measured to have one of about 1 eV or more."}, "notes": ["The calculation keeps the crystal's symmetry, so it could miss a gap that needs orbitals or charges to order, or atoms to pair.", "The remaining notes are on the crystal's structure and ground state.", "Without a U, r²SCAN can turn an insulating sulfide or selenide with moments into a metal, as r²SCAN did GaV₄S₈ in our tests, though most such metals had no gap in HSE06 either.", "r²SCAN can give a metal moments that are too large, or that the real one lacks, and can choose the wrong order."], "caution": "The crystal's structure or ground state is in some doubt; see the notes after the results.", "structure": {"cell": {"a": 7.658, "b": 6.625, "c": 6.509}, "sites": [["Cu", "2a", 0, 0.1627, 0], ["Cu", "4b", 0.2498, 0.3309, 0.499], ["Fe", "2a", 0, 0.8301, 0.505], ["Se", "2a", 0, 0.1627, 0.6352], ["Se", "2a", 0, 0.8309, 0.1422], ["Se", "4b", 0.2511, 0.6653, 0.6347]], "relaxed_in": "r²SCAN", "starting_structure": "a calculated one from the Alexandria database"}, "values": {"band_gap_eV": 0.0}, "ground_state": {"method": "r²SCAN", "program": "dft", "energy_above_hull_meV_per_atom": 31, "band_gap_eV": 0.0, "magnetic_order": "ferromagnetic"}, "notes_on_the_results": {"notes": ["It isn't counted as a half-metal in HSE06: the minority spin has a gap of 1.25 eV, but the Fermi level lies at or beyond its lower edge.", "The remaining notes are on the crystal's structure and ground state.", "Another structure of this formula, one from Alexandria in space group P-43m, lies 27 meV per atom below the crystal."]}, "run_times": {"this_property": ["HSE06 single point with band energies, 2 runs (16 atoms, 54 k-points, bands at 13 k-points, spin-polarised): 1.8 to 2.1 min each on 32 vCPUs.", "PBEsol+U single point, 6 runs (16 atoms, 8 k-points, spin-polarised): 7 to 10 s each on 4 vCPUs (AMD EPYC), summing to 50 s.", "PBEsol+U search for the lowest filling of the orbitals (16 atoms, 8 k-points, spin-polarised, light settings): 11 s on 4 vCPUs (AMD EPYC).", "Together these used 2.1 vCPU-hours."]}}